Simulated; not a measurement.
{"formula": "C10H9FN2O4", "space_group": "P-1", "property": "electric field gradients and quadrupole couplings", "method": {"name": "r²SCAN+rVV10", "program": "dft", "known_error": "In our tests on 74 crystals, 83 quadrupole couplings of various elements lay typically 10% from the measured ones, and within 25% four times in five, though small ones can be far off."}, "notes": ["The gradients are for atoms at rest. Vzz is the tensor's principal value of largest size. A coupling is the size of eQVzz/h, for the isotope's tabulated quadrupole moment Q (Stone, IAEA, INDC(NDS)-0833, 2021). A site's number counts its element's sites in the structure's order.", "Our tests had no ²H, and no ¹⁴N in a molecule. Where water or a CH₃, NH₃ or NH₄ group turns, a measured coupling is an average, and can be far smaller.", "The remaining notes are on the crystal's structure and ground state.", "In a crystal of molecules, the gap in r²SCAN+rVV10 was typically 35 to 45% narrower than by G₀W₀ in our tests."], "caution": "Some of these results are doubtful; see the notes after them.", "values": {"sites": {"C1": {"Vzz_1e21_V_per_m2": -3.01, "asymmetry": 0.45}, "C2": {"Vzz_1e21_V_per_m2": -4.12, "asymmetry": 0.72}, "C3": {"Vzz_1e21_V_per_m2": 3.82, "asymmetry": 0.05}, "C4": {"Vzz_1e21_V_per_m2": 3.82, "asymmetry": 0.41}, "C5": {"Vzz_1e21_V_per_m2": 1.93, "asymmetry": 0.71}, "C6": {"Vzz_1e21_V_per_m2": 2.59, "asymmetry": 0.66}, "C7": {"Vzz_1e21_V_per_m2": 2.32, "asymmetry": 0.52}, "C8": {"Vzz_1e21_V_per_m2": 3.67, "asymmetry": 0.82}, "C9": {"Vzz_1e21_V_per_m2": 3.27, "asymmetry": 0.31}, "C10": {"Vzz_1e21_V_per_m2": 3.51, "asymmetry": 0.45}, "H1": {"Vzz_1e21_V_per_m2": 2.69, "asymmetry": 0.07, "isotope": "2H", "quadrupole_coupling_size_MHz": 0.186, "highest_NQR_line_MHz": 0.143}, "H2": {"Vzz_1e21_V_per_m2": 2.67, "asymmetry": 0.07, "isotope": "2H", "quadrupole_coupling_size_MHz": 0.184, "highest_NQR_line_MHz": 0.141}, "H3": {"Vzz_1e21_V_per_m2": 2.62, "asymmetry": 0.06, "isotope": "2H", "quadrupole_coupling_size_MHz": 0.181, "highest_NQR_line_MHz": 0.139}, "H4": {"Vzz_1e21_V_per_m2": 2.6, "asymmetry": 0.08, "isotope": "2H", "quadrupole_coupling_size_MHz": 0.18, "highest_NQR_line_MHz": 0.138}, "H5": {"Vzz_1e21_V_per_m2": 2.86, "asymmetry": 0.06, "isotope": "2H", "quadrupole_coupling_size_MHz": 0.198, "highest_NQR_line_MHz": 0.151}, "H6": {"Vzz_1e21_V_per_m2": 2.79, "asymmetry": 0.1, "isotope": "2H", "quadrupole_coupling_size_MHz": 0.193, "highest_NQR_line_MHz": 0.15}, "H7": {"Vzz_1e21_V_per_m2": 2.69, "asymmetry": 0.08, "isotope": "2H", "quadrupole_coupling_size_MHz": 0.186, "highest_NQR_line_MHz": 0.143}, "H8": {"Vzz_1e21_V_per_m2": 2.52, "asymmetry": 0.08, "isotope": "2H", "quadrupole_coupling_size_MHz": 0.174, "highest_NQR_line_MHz": 0.134}, "H9": {"Vzz_1e21_V_per_m2": 2.85, "asymmetry": 0.04, "isotope": "2H", "quadrupole_coupling_size_MHz": 0.197, "highest_NQR_line_MHz": 0.15}, "O1": {"Vzz_1e21_V_per_m2": -22.5, "asymmetry": 0.68, "isotope": "17O", "quadrupole_coupling_size_MHz": 14.0, "highest_NQR_line_MHz": 3.89}, "O2": {"Vzz_1e21_V_per_m2": -19.2, "asymmetry": 0.81, "isotope": "17O", "quadrupole_coupling_size_MHz": 11.9, "highest_NQR_line_MHz": 3.25}, "O3": {"Vzz_1e21_V_per_m2": -15.4, "asymmetry": 0.14, "isotope": "17O", "quadrupole_coupling_size_MHz": 9.54, "highest_NQR_line_MHz": 2.85}, "O4": {"Vzz_1e21_V_per_m2": -21.7, "asymmetry": 0.74, "isotope": "17O", "quadrupole_coupling_size_MHz": 13.4, "highest_NQR_line_MHz": 3.71}, "N1": {"Vzz_1e21_V_per_m2": -7.64, "asymmetry": 0.16, "Vzz_axis": "at 88° to its shortest bond (to C)", "isotope": "14N", "quadrupole_coupling_size_MHz": 3.78, "highest_NQR_line_MHz": 2.99}, "N2": {"Vzz_1e21_V_per_m2": -1.85, "asymmetry": 0.33, "Vzz_axis": "at 61° to its shortest bond (to O)", "isotope": "14N", "quadrupole_coupling_size_MHz": 0.914, "highest_NQR_line_MHz": 0.761}, "F": {"Vzz_1e21_V_per_m2": 28.0, "asymmetry": 0.26}}}, "structure": {"cell": {"a": 6.577, "b": 7.153, "c": 10.717, "alpha": 72.59, "beta": 75.41, "gamma": 74.69}, "sites": [["C", "2i", 0.0033, 0.2428, 0.4372], ["C", "2i", 0.0028, 0.2735, 0.6554], ["C", "2i", 0.033, 0.7662, 0.7834], ["C", "2i", 0.093, 0.2196, 0.0797], ["C", "2i", 0.1144, 0.2329, 0.5361], ["C", "2i", 0.2213, 0.6799, 0.316], ["C", "2i", 0.2229, 0.7167, 0.5325], ["C", "2i", 0.3272, 0.1647, 0.273], ["C", "2i", 0.3306, 0.6812, 0.4112], ["C", "2i", 0.4179, 0.1011, 0.1444], ["H", "2i", 0.0106, 0.8046, 0.9765], ["H", "2i", 0.1317, 0.8794, 0.7429], ["H", "2i", 0.1405, 0.6195, 0.7917], ["H", "2i", 0.1522, 0.3567, 0.0252], ["H", "2i", 0.287, 0.1932, 0.521], ["H", "2i", 0.3166, 0.716, 0.6021], ["H", "2i", 0.4559, 0.0318, 0.8354], ["H", "2i", 0.4932, 0.2219, 0.0739], ["H", "2i", 0.5041, 0.6507, 0.3879], ["O", "2i", 0.2498, 0.5953, 0.1208], ["O", "2i", 0.2696, 0.0545, 0.0898], ["O", "2i", 0.4537, 0.1735, 0.3365], ["O", "2i", 0.462, 0.3767, 0.8294], ["N", "2i", 0.1065, 0.2101, 0.312], ["N", "2i", 0.3434, 0.6306, 0.1943], ["F", "2i", 0.119, 0.2614, 0.7445]], "relaxed_in": "r²SCAN+rVV10", "starting_structure": "a measured one from the Crystallography Open Database"}, "ground_state": {"method": "r²SCAN+rVV10", "program": "dft", "energy_above_hull_meV_per_atom": 400, "magnetic_order": "none"}, "notes_on_the_results": {"notes": ["By Löwdin's projections, N1's p orbital along the axis of Vzz holds 1.55 electrons, and the two across it 1.18 each on average; N2's p orbital along the axis of Vzz holds 1.12 electrons, and the two across it 1.06 each on average. These counts move charge from anions to cations, so they compare only between sites with like neighbours, and to about 0.03 electron. In our tests such counts followed large changes of a gradient, but not always those of about 10%.", "Where the asymmetry is near 1, Vzz's sign and axis say little.", "The remaining notes are on the crystal's structure and ground state.", "Its volume ends 5% smaller than in the measured structure from which it began. The calculation leaves out thermal and zero-point expansion."]}, "run_times": {"this_property": ["r²SCAN+rVV10 single point with electric field gradients (52 atoms, 90 k-points): 23 s on 16 vCPUs (Intel Xeon).", "r²SCAN+rVV10 single point (52 atoms, 90 k-points): 33 s on 16 vCPUs (AMD EPYC).", "Together these used 15 vCPU-minutes."]}}